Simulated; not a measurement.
{"formula": "CaAgBiF6", "space_group": "P4_2nm", "property": "dielectric response", "method": {"name": "r²SCAN perturbation theory, at 0 K", "program": "dft", "known_error": "In our tests of r²SCAN on salts of Pb or Bi, without spin–orbit coupling, no electronic permittivity under 10 was compared with a measurement."}, "notes": ["r²SCAN can greatly overstate the polar distortion of a salt of Pb or Bi, and the frequencies and the static permittivity may then be well off.", "The indices and the reflectance, at normal incidence, hold well below the gap and above the vibrations, and the polarisability is by Clausius and Mossotti's relation. A single permittivity is a mean over directions, and the single index and the reflectance follow from the mean electronic permittivity. The principal indices are listed lowest first, and the birefringence is their spread.", "Tensors have x along a and y in the plane of a and b, and a Born tensor is that of the atom at its site's listed position, with a row for each direction of the field. An element's sites are numbered in the structure's order.", "The listed frequencies are harmonic, at Γ and transverse, with each degenerate set given once, and a negative one is imaginary. Stability away from Γ wasn't calculated.", "The remaining notes are on the crystal's structure and ground state.", "r²SCAN puts Cu's and Ag's filled d levels too high, so such a compound's gap is typically 1 to 2 eV too narrow, and can close.", "With spin–orbit coupling a gap in r²SCAN is usually too narrow, so it needn't be nearer the real one than the gap without."], "structure": {"cell": {"a": 5.298, "c": 11.082}, "sites": [["Ag", "2a", 0, 0, 0], ["Ca", "2a", 0, 0, 0.3338], ["Bi", "2a", 0, 0, 0.6653], ["F", "4c", 0.1846, 0.1846, 0.4969], ["F", "4c", 0.1998, 0.1998, 0.1816], ["F", "4c", 0.1999, 0.1999, 0.8156]], "relaxed_in": "r²SCAN", "starting_structure": "a calculated one from the Alexandria database"}, "values": {"static_permittivity": null, "electronic_permittivity": 2.53, "ionic_permittivity": null, "refractive_index": 1.59, "principal_refractive_indices": [1.573, 1.573, 1.626], "birefringence": 0.053, "reflectance_below_the_gap": 0.052, "electronic_polarisability_Å3_per_formula_unit": 12.5, "static_permittivity_tensor": null, "electronic_permittivity_tensor": [[2.47, 0, 0], [0, 2.47, 0], [0, 0, 2.64]], "born_charges_e": [{"site": "Ag", "mean": 1.36, "tensor": [[1.3, -0.23, 0], [-0.23, 1.3, 0], [0, 0, 1.47]]}, {"site": "Ca", "mean": 2.51, "tensor": [[2.41, -0.18, 0], [-0.18, 2.41, 0], [0, 0, 2.72]]}, {"site": "Bi", "mean": 3.98, "tensor": [[3.74, -0.4, 0], [-0.4, 3.74, 0], [0, 0, 4.45]]}, {"site": "F1", "mean": -1.3, "tensor": [[-1.07, -0.49, 0.36], [-0.49, -1.07, 0.36], [0.28, 0.28, -1.74]]}, {"site": "F2", "mean": -1.32, "tensor": [[-1.5, -0.88, 0.13], [-0.88, -1.5, 0.13], [0.08, 0.08, -0.97]]}, {"site": "F3", "mean": -1.31, "tensor": [[-1.15, -0.55, -0.43], [-0.55, -1.15, -0.43], [-0.43, -0.43, -1.61]]}], "infrared_active_frequencies_cm-1": [-40, 39, 47, 79, 100, 104, 107, 150, 163, 176, 198, 208, 228, 248, 264, 285, 287, 306, 344, 363, 376, 460], "permittivity_that_each_adds": null, "other_optical_frequencies_cm-1": [-15, 46, 63, 83, 105, 111, 159, 172, 180, 232, 243, 365, 374, 391, 485], "highest_polar_longitudinal_frequency_cm-1": 478}, "ground_state": {"method": "r²SCAN", "program": "dft", "energy_above_hull_meV_per_atom": 88, "magnetic_order": "none"}, "notes_on_the_results": {"notes": ["The static permittivity is too unsure to count as a result. A vibration at Γ is imaginary, at 40i cm⁻¹, so in r²SCAN the crystal would distort, unless zero-point motion or heat holds it. The ions' response holds only at a minimum. Moving the atoms along the vibration at 40i cm⁻¹ would lower the space group to Cm or Pc, or further, depending on how its components are combined. From the electrons and the real vibrations alone, the static permittivity would be 8.78 in the plane of a and b and 9.70 along c, with a mean of 9.09.", "The lowest optical vibration's kinetic energy is 53% F and 40% Bi, and the highest one's 87% F and 11% Ca.", "By site, the lowest vibration's kinetic energy is 40% Bi, 27% F2 and 18% F3."]}, "run_times": {"this_property": ["r²SCAN DFPT Γ-point phonons, permittivity and Born charges with their ground state (18 atoms, 32 k-points, further k-points of its own for the field's response): 32 s on 16 vCPUs (AMD EPYC)."]}}